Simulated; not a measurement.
{"formula": "Sn7GeO16", "space_group": "Immm", "property": "point defect", "of": {"defect": "interstitial H"}, "method": {"name": "HSE06 supercell at one k-point, with the atoms held where r²SCAN left them after a search in PBEsol, and corrected for its size", "program": "VASP 6.6.1, with our DFT code for the band gap and the permittivities, and pydefect 0.10.1 for the correction", "known_error": "Hydrogen's levels were 0.09 eV from measured ones on average in eight semiconductors."}, "notes": ["Charges from +1 to −1 were calculated, in a supercell of 120 atoms whose images lie 12.3 Å apart. There, at one mean-value k-point, away from Γ, VASP relaxed ten defect structures with PBEsol, and then, with r²SCAN, the best at each charge that the defect held. A relaxation stops, often at its first step in the second functional, once it is predicted to gain under 4 meV more in the first or 8 meV in the second, and that gain is counted. One that runs out of steps may have up to 50 meV left. The size correction (after Kumagai and Oba) uses a static permittivity of 9.9 to 13.1 by axis.", "Only its likeliest places were calculated, so a lower one may have been missed. Only the nearest neighbours are listed, so longer bonds may be left out.", "The remaining notes are on the crystal's structure and ground state.", "The gap of an oxide of Zn, Cd, In or tetravalent Sn in r²SCAN is often half the real one."], "caution": "Some of these results are doubtful; see the notes after them.", "values": {"host_band_gap_eV": 2.84, "stable_charges": [1, 0], "transition_levels": [{"charges": "+1/0", "above_valence_band_eV": 2.81, "below_conduction_band_eV": 0.02, "kind": "shallow donor"}]}, "structure": {"cell": {"a": 6.671, "b": 6.682, "c": 12.634}, "sites": [["Sn", "2a", 0, 0, 0], ["Sn", "4i", 0, 0, 0.2544], ["Sn", "4j", 0.5, 0, 0.1233], ["Sn", "4j", 0.5, 0, 0.3765], ["Ge", "2c", 0.5, 0.5, 0], ["O", "4e", 0.3035, 0, 0], ["O", "4f", 0.2051, 0.5, 0], ["O", "8l", 0, 0.1872, 0.3849], ["O", "8l", 0, 0.1944, 0.1268], ["O", "8m", 0.3064, 0, 0.2491]], "relaxed_in": "r²SCAN", "starting_structure": "an ordered model of a disordered alloy, made by putting other elements into a structure from the Materials Project or the Crystallography Open Database and relaxing it with the learned potential PET-OMat"}, "ground_state": {"method": "r²SCAN", "program": "our DFT code", "energy_above_hull_meV_per_atom": 20, "magnetic_order": "none"}, "notes_on_the_results": {"notes": ["VASP then ran HSE06 on two of the defect's structures and on the perfect cell, with the atoms held. Those are the states that were stable in r²SCAN or might become so, and the hybrid hasn't tested any other charge. The valence-band top is the perfect cell's highest level, moved by r²SCAN's step from its k-point to the true top, and the gap of 2.8 eV is HSE06's by our DFT code. These values leave out spin–orbit coupling, which hardly changes the ground state's gap.", "As the Fermi level rises through the gap, the defect's charge goes from +1 to 0. (+1/0) is shallow: no deeper state of its electron was found, and a hydrogen-like model with a calculated band mass of 0.23 free-electron masses binds it by roughly 0.022 eV. No negative state was found to be stable in the gap.", "Counting from the valence-band top, the study from r²SCAN's energies, in the same gap, has (+1/0) shallow, about 0.022 eV from the conduction-band bottom by a hydrogen-like model.", "At a charge of +1, it has 1 O at 0.99 Å.", "In HSE06 some of the charge is in a band at a charge of 0, so that state is left out.", "These further numbers aren't settled. A state at a charge of 0 isn't counted, since some of the charge is in a band. If it is counted, then by HSE06's own states, at +1 and 0, (+1/0) lies 0.48 eV inside the conduction band. The energy of so spread an electron depends on the cell. At its one k-point, the perfect crystal's lowest empty level lies 0.72 eV above the conduction-band bottom, and the electron gains up to 0.09 eV by exchange with itself.", "A shallow level's depth isn't the hybrid's own, since the model takes its mass and permittivity from the study in r²SCAN. HSE06 often makes so wide a gap too narrow, by a few tenths of an eV or, in the widest, by over 2 eV, so levels may lie further from one edge or both than is given, and one just inside the true gap may be missed."]}, "run_times": {"this_property": ["Our DFT code, r²SCAN single point (24 atoms, 32 k-points): 11 s on 4 vCPUs (AMD EPYC).", "Our DFT code, HSE06 single point (24 atoms, 32 k-points): 51 s on 16 vCPUs (AMD EPYC).", "Our DFT code, r²SCAN single point with band energies (24 atoms, 75 k-points, bands at 4 k-points): 14 s on 4 vCPUs (AMD EPYC).", "Our DFT code, r²SCAN DFPT Γ-point phonons, permittivity and Born charges with their ground state (24 atoms, 72 k-points, further k-points of its own for the field's response): 2.2 min on 16 vCPUs (AMD EPYC).", "pydefect, finite-size charge corrections, 11 runs: 3 to 4 s each on 4 vCPUs (AMD EPYC), summing to 36 s.", "Its runs, timed or not, include those on the perfect crystal, and the semilocal search for the defect's structures."]}}